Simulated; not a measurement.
{"formula": "SrRhAl4", "space_group": "Pmma", "property": "Bader charges", "method": {"name": "r²SCAN, with Bader's analysis of the density", "program": "our DFT code", "known_error": "In our tests on over 100 crystals, our DFT code's and VASP's mean charges of an element differed by 0.01 e in the median, and by about 0.3 e at most, in perchlorates, where our DFT code's match a calculation with all the electrons."}, "notes": ["Sites are numbered by element in the order of the structure's list, and are given only where an element's atoms differ by 0.05 e or more.", "A Bader charge is not an oxidation state: in a salt it's usually smaller, and in an alloy it also counts how the atoms share the space.", "Our own script averages the atoms' charges, and gives any maximum of the density on a bond between two like atoms of a non-metal or metalloid to those atoms.", "Electrons between the atoms, as in an electride, count as an atom's unless the density has a maximum there."], "values": {"mean_charges_e": {"Sr": 1.29, "Rh": -4.52, "Al": 0.81}, "charges_of_unlike_sites_e": {"Al1": 1.54, "Al2": 0.57, "Al3": 0.56}, "mean_basin_volumes_Å3": {"Sr": 19.3, "Rh": 37.4, "Al": 15.5}}, "structure": {"cell": {"a": 7.926, "b": 4.102, "c": 7.301}, "sites": [["Sr", "2e", 0.25, 0, 0.3946], ["Rh", "2e", 0.25, 0, 0.8238], ["Al", "2a", 0, 0, 0], ["Al", "2f", 0.25, 0.5, 0.0512], ["Al", "4j", 0.0676, 0.5, 0.7237]], "relaxed_in": "r²SCAN", "starting_structure": "a calculated one, made by putting other elements into a structure from the Materials Project or the Crystallography Open Database and relaxing it with the learned potential PET-OMat"}, "ground_state": {"method": "r²SCAN", "program": "our DFT code", "energy_above_hull_meV_per_atom": 3, "magnetic_order": "none"}, "run_times": {"this_property": ["Our DFT code, r²SCAN single point with Bader charges (12 atoms, 360 k-points): 36 s on 4 vCPUs (AMD EPYC)."]}}